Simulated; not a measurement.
{"material": "amorphous SiO₂/largely crystalline HfO₂ with an oxide layer of 75% Ra and 25% Dy", "family": "dipole layers between amorphous silica and largely crystalline hafnia", "design": {"dopant": "Ra", "codopant": "Dy", "share": 25}, "added_cations_1e14_per_cm2": {"Dy": 1.81, "Ra": 5.44}, "method": "Learned potentials made this structure. NEP89 quenched the two films, and PET-MAD relaxed them, and then, with every mass set to 25 u, melted the middle of the stack at 5000 K, held it at 3200 K for 4.5 ps, cooled it to 1400 K in 9 ps and then to 100 K, and relaxed it. r²SCAN in our DFT code at 500 eV (PAW, Γ point, dipole correction) then relaxed it for up to 12 steps, towards 0.12 eV/Å. Atoms tagged 0 stayed where the potentials put them, and those tagged 2 moved as one body. The undoped stacks' and crystalline oxides' values were calculated beforehand in our DFT code, with the same PAW files. A threshold shift is the vacuum step of a blank, which is the same stack with a layer of HfO₂, less this stack's. The learned potential is poor for open 4f shells, so it melted Y in place of Dy, and only the DFT relaxation tells the two apart. There Dy is trivalent, with its 4f electrons held in the core, so their levels are left out of the gap.", "check_against_measurements": "This method missed its check: for six elements, differences between mean shifts were 0.32 V off, where 0.25 was allowed and predicting no change gives 0.44. That supports a large change's direction, and not its size. The other quantities are unchecked. Measured with Dy alone, in other stacks: about −0.25 V from a 1 nm cap, of which an unknown share reached the interface (Van Elshocht et al., Journal of Vacuum Science and Technology B 27, 209, 2009). No measured shift was compared for Ra.", "limits": "There is no silicon channel, gate metal or fixed charge, and the layer was put at the interface by hand. The potentials have no explicit long-range electrostatics. PET-MAD's energies favour large dipoles more than r²SCAN's do, so it probably exaggerates differences between layers. The slab's free faces can set its gap. The melt's height is fixed by an assumed volume for each oxide, which the added thickness mostly repeats.", "note": "This is one small glass. Its step scatters from glass to glass by 0.6 to 1.2 V, depending on the layer, so only the mean of many is a prediction. A state's shares are as our DFT code divides it among the atoms, and another division would give other shares.", "caution": "Some of these results are doubtful; see the notes after them.", "zero_of_the_shifts": "The blank only adds HfO₂ to HfO₂, which should shift nothing, yet its vacuum step lies 0.26 ± 0.05 V from that of the stack with no layer, for an unknown cause. So the zero of these shifts is unsure by about that much, and those from the blank were mostly more negative than the measured ones.", "threshold_shift_of_all_cells_V": {"mean": -1.025, "standard_error": 0.08, "cells": 124, "mean_from_the_stack_with_no_layer": -0.768}, "r2SCAN": {"vacuum_step_hafnia_less_silica_eV": -1.68, "slab_gap_eV": 3.669, "highest_filled_state_shares": {"Si": 0.04, "O": 0.91, "Hf": 0.0, "Dy": 0.0, "Ra": 0.04}, "lowest_empty_state_shares": {"Si": 0.0, "O": 0.44, "Hf": 0.5, "Dy": 0.0, "Ra": 0.05}, "threshold_shift_V": -0.722, "largest_force_left_eV_per_angstrom": 0.119, "dopants": {"Dy": {"effective_coordination_number": 4.95, "oxygen_bond_angstrom": 2.232, "share_of_its_oxygens_on_Si": 0.36, "share_of_its_oxygens_on_Hf": 0.73}, "Ra": {"effective_coordination_number": 6.46, "oxygen_bond_angstrom": 2.831, "share_of_its_oxygens_on_Si": 0.41, "share_of_its_oxygens_on_Hf": 0.74}}, "Si_O_Si_bridges": 42, "oxygens_on_one_Si": 13, "O_O_bonds": 0}, "structure_from_the_learned_potentials": {"cell_angstrom": [10.5, 10.5, 30.0], "elements": "Si O O O O O Si Si Si O O Si O O O O Si O Si O O Si Si O O O Si O O Si O O Si Si O Si O Si O O Si Si Si O O O O O Si O O O O O O O O O Si O O O Si O Si O Si O O O Si O Hf Hf Hf O O O O O O O O O O O O Hf Hf Hf O O Hf Hf Hf O Hf Hf O Hf Hf O O O O O Hf O O O Hf Hf O Hf O O O Hf O Hf O O O O O O O O Hf O O O O O O Hf Hf Hf O Hf O O O O Dy O O O O O Ra Dy Ra O Ra Ra O O Ra Ra O", "tags": "11100010111010010101100000010100011110001100100101010010101101101001010122221122211221111112112221212121112211112111221221111222221221212221112211111111111111111", "positions_angstrom": [[9.362, 5.334, 11.293], [8.923, 4.854, 9.844], [3.746, 7.562, 10.016], [1.648, 9.165, 5.693], [3.771, 7.743, 5.315], [7.476, 1.032, 5.956], [4.457, 1.809, 14.304], [8.667, 5.42, 8.369], [9.207, 2.944, 13.141], [4.612, 9.077, 11.78], [7.408, 1.518, 9.875], [5.131, 8.196, 6.102], [2.391, 8.126, 12.36], [7.151, 5.95, 8.249], [3.136, 3.356, 7.258], [0.904, 7.135, 18.715], [9.757, 3.975, 6.347], [4.958, 0.17, 17.802], [4.71, 3.02, 7.23], [2.957, 5.746, 11.546], [1.96, 4.496, 9.314], [0.182, 9.459, 6.309], [2.316, 7.725, 6.011], [6.136, 0.165, 7.978], [9.752, 8.157, 5.972], [8.655, 4.036, 7.535], [6.038, 0.501, 6.418], [1.035, 6.988, 10.39], [9.465, 2.635, 5.542], [1.696, 5.476, 10.554], [4.958, 1.707, 6.292], [1.26, 6.576, 5.592], [10.224, 6.617, 6.157], [3.798, 7.474, 11.67], [2.677, 0.544, 11.659], [4.18, 0.159, 11.679], [6.091, 8.849, 15.692], [5.891, 5.716, 7.26], [1.317, 1.88, 8.56], [0.708, 3.971, 7.064], [5.911, 1.31, 9.217], [8.52, 0.81, 10.81], [0.189, 0.71, 8.719], [9.818, 6.382, 7.728], [0.253, 6.758, 13.036], [0.458, 9.828, 7.885], [9.933, 0.17, 5.593], [5.053, 0.753, 10.459], [9.016, 1.282, 6.309], [2.062, 4.172, 16.722], [6.062, 6.858, 6.086], [10.059, 0.65, 10.229], [9.345, 1.273, 7.93], [4.539, 5.926, 8.152], [9.969, 9.18, 14.991], [2.402, 7.455, 7.621], [10.336, 8.907, 11.8], [9.585, 5.311, 5.418], [0.925, 7.688, 11.866], [4.206, 3.187, 13.549], [4.741, 8.423, 7.673], [4.887, 6.94, 12.808], [4.506, 6.678, 17.623], [5.104, 2.772, 8.775], [8.751, 8.434, 11.803], [5.697, 9.625, 5.596], [1.774, 3.389, 8.129], [0.428, 4.82, 11.377], [5.662, 4.224, 6.66], [8.039, 8.21, 13.24], [3.788, 7.325, 8.428], [8.026, 9.746, 11.141], [4.444, 4.444, 24.245], [7.944, 9.696, 24.263], [6.193, 1.779, 23.148], [7.944, 0.664, 22.871], [3.545, 5.805, 18.612], [8.597, 2.92, 14.64], [6.195, 8.402, 24.632], [4.444, 3.191, 22.66], [7.947, 8.446, 22.678], [7.841, 5.554, 19.434], [6.497, 2.128, 19.528], [6.191, 5.591, 24.678], [6.19, 0.345, 24.684], [2.715, 1.711, 20.967], [5.642, 1.99, 15.393], [3.842, 0.77, 19.431], [4.404, 8.385, 20.568], [6.496, 9.296, 17.527], [4.074, 2.511, 18.152], [4.444, 0.663, 22.863], [9.649, 7.326, 14.655], [1.817, 6.088, 17.262], [4.443, 9.698, 24.26], [0.943, 0.665, 22.864], [0.943, 4.445, 24.251], [2.31, 2.255, 16.897], [4.446, 8.443, 22.677], [9.257, 2.914, 16.646], [7.942, 4.443, 24.249], [8.222, 6.188, 15.436], [2.693, 0.348, 24.681], [0.669, 6.673, 15.775], [9.491, 1.932, 18.427], [5.796, 5.856, 17.101], [2.695, 7.034, 23.158], [9.69, 3.152, 24.624], [7.566, 9.706, 19.493], [7.954, 7.766, 17.83], [0.961, 0.816, 20.439], [1.053, 8.058, 20.48], [9.696, 8.404, 24.634], [8.127, 1.065, 19.591], [9.701, 1.683, 20.977], [8.639, 1.688, 12.196], [7.944, 5.919, 22.865], [9.693, 1.782, 23.152], [5.981, 7.174, 21.019], [9.695, 7.035, 23.159], [2.695, 5.592, 24.678], [2.779, 7.155, 21.049], [10.398, 9.684, 20.087], [1.786, 1.126, 18.562], [9.728, 4.669, 17.379], [2.695, 3.152, 24.616], [0.939, 3.192, 22.666], [9.694, 0.347, 24.685], [2.694, 1.781, 23.147], [7.943, 3.192, 22.663], [2.562, 9.608, 20.034], [9.693, 5.592, 24.678], [0.945, 5.916, 22.864], [9.877, 7.035, 21.034], [0.944, 8.442, 22.677], [7.84, 5.733, 17.415], [0.943, 9.699, 24.259], [6.194, 7.034, 23.157], [6.192, 3.15, 24.618], [5.982, 2.017, 17.365], [7.52, 0.647, 17.364], [5.073, 10.206, 20.502], [4.445, 5.917, 22.86], [2.694, 8.404, 24.631], [5.925, 8.825, 13.609], [3.413, 7.032, 16.458], [0.479, 1.881, 16.167], [3.108, 1.442, 15.218], [7.309, 3.577, 17.116], [8.661, 4.414, 12.469], [5.245, 4.501, 20.295], [7.955, 7.687, 20.214], [10.105, 4.432, 20.195], [8.785, 6.893, 11.23], [6.233, 4.859, 14.099], [2.001, 4.64, 13.864], [0.287, 2.849, 13.209], [5.03, 7.997, 18.506], [10.418, 9.658, 17.334], [1.016, 0.414, 13.499], [4.859, 0.553, 13.249]]}, "structure_after_r2SCAN": {"cell_angstrom": [10.5, 10.5, 30.0], "elements": "Si O O O O O Si Si Si O O Si O O O O Si O Si O O Si Si O O O Si O O Si O O Si Si O Si O Si O O Si Si Si O O O O O Si O O O O O O O O O Si O O O Si O Si O Si O O O Si O Hf Hf Hf O O O O O O O O O O O O Hf Hf Hf O O Hf Hf Hf O Hf Hf O Hf Hf O O O O O Hf O O O Hf Hf O Hf O O O Hf O Hf O O O O O O O O Hf O O O O O O Hf Hf Hf O Hf O O O O Dy O O O O O Ra Dy Ra O Ra Ra O O Ra Ra O", "tags": "11100010111010010101100000010100011110001100100101010010101101101001010122221122211221111112112221212121112211112111221221111222221221212221112211111111111111111", "positions_angstrom": [[9.337, 5.296, 11.278], [8.915, 4.811, 9.822], [3.706, 7.56, 9.999], [1.648, 9.165, 5.693], [3.771, 7.743, 5.315], [7.476, 1.032, 5.956], [4.352, 1.729, 14.27], [8.667, 5.42, 8.369], [9.15, 2.919, 13.143], [4.505, 9.059, 11.747], [7.391, 1.52, 9.88], [5.131, 8.196, 6.102], [2.296, 8.109, 12.332], [7.151, 5.95, 8.249], [3.136, 3.356, 7.258], [0.782, 6.968, 18.669], [9.757, 3.975, 6.347], [4.859, 0.004, 17.763], [4.71, 3.02, 7.23], [2.909, 5.765, 11.499], [1.958, 4.492, 9.299], [0.182, 9.459, 6.309], [2.316, 7.725, 6.011], [6.136, 0.165, 7.978], [9.752, 8.157, 5.972], [8.655, 4.036, 7.535], [6.038, 0.501, 6.418], [0.964, 6.964, 10.349], [9.465, 2.635, 5.542], [1.645, 5.467, 10.528], [4.958, 1.707, 6.292], [1.26, 6.576, 5.592], [10.224, 6.617, 6.157], [3.717, 7.46, 11.662], [2.62, 0.578, 11.617], [4.11, 0.149, 11.652], [6.016, 8.759, 15.652], [5.891, 5.716, 7.26], [1.317, 1.88, 8.56], [0.708, 3.971, 7.064], [5.898, 1.301, 9.23], [8.499, 0.781, 10.8], [0.189, 0.71, 8.719], [9.818, 6.382, 7.728], [0.159, 6.686, 12.97], [0.458, 9.828, 7.885], [9.933, 0.17, 5.593], [5.03, 0.725, 10.444], [9.016, 1.282, 6.309], [1.926, 4.017, 16.677], [6.062, 6.858, 6.086], [10.036, 0.632, 10.212], [9.345, 1.273, 7.93], [4.539, 5.926, 8.152], [9.797, 9.058, 14.925], [2.402, 7.455, 7.621], [10.25, 8.864, 11.782], [9.585, 5.311, 5.418], [0.84, 7.652, 11.833], [4.155, 3.115, 13.526], [4.741, 8.423, 7.673], [4.803, 6.935, 12.803], [4.381, 6.531, 17.533], [5.104, 2.772, 8.775], [8.67, 8.384, 11.742], [5.697, 9.625, 5.596], [1.774, 3.389, 8.129], [0.402, 4.77, 11.34], [5.662, 4.224, 6.66], [7.929, 8.121, 13.152], [3.788, 7.325, 8.428], [7.976, 9.717, 11.08], [4.364, 4.236, 24.188], [7.864, 9.488, 24.206], [6.113, 1.571, 23.091], [7.864, 0.456, 22.813], [3.428, 5.681, 18.544], [8.442, 2.873, 14.603], [6.115, 8.194, 24.575], [4.364, 2.983, 22.603], [7.867, 8.238, 22.62], [7.679, 5.408, 19.359], [6.34, 1.933, 19.54], [6.111, 5.383, 24.62], [6.11, 0.137, 24.627], [2.622, 1.492, 20.93], [5.528, 1.866, 15.377], [3.748, 0.582, 19.382], [4.305, 8.177, 20.492], [6.406, 9.149, 17.486], [3.952, 2.343, 18.089], [4.364, 0.455, 22.806], [9.544, 7.216, 14.594], [1.669, 5.94, 17.208], [4.363, 9.49, 24.202], [0.863, 0.457, 22.806], [0.863, 4.237, 24.193], [2.169, 2.106, 16.834], [4.366, 8.235, 22.619], [9.121, 2.756, 16.616], [7.862, 4.236, 24.191], [8.115, 6.092, 15.39], [2.613, 0.14, 24.624], [0.55, 6.601, 15.745], [9.377, 1.833, 18.439], [5.66, 5.705, 16.997], [2.615, 6.826, 23.1], [9.61, 2.944, 24.566], [7.491, 9.544, 19.463], [7.842, 7.61, 17.796], [0.854, 0.648, 20.35], [0.959, 7.864, 20.417], [9.616, 8.196, 24.576], [8.001, 0.904, 19.557], [9.601, 1.486, 20.946], [8.639, 1.625, 12.201], [7.864, 5.711, 22.808], [9.613, 1.574, 23.095], [5.895, 6.991, 20.968], [9.615, 6.827, 23.101], [2.615, 5.384, 24.621], [2.688, 6.961, 21.007], [10.325, 9.499, 20.045], [1.697, 0.94, 18.503], [9.588, 4.516, 17.326], [2.615, 2.944, 24.558], [0.859, 2.984, 22.609], [9.614, 0.139, 24.627], [2.614, 1.573, 23.089], [7.863, 2.984, 22.606], [2.483, 9.399, 19.965], [9.613, 5.384, 24.621], [0.865, 5.709, 22.807], [9.782, 6.842, 20.993], [0.864, 8.234, 22.619], [7.702, 5.584, 17.346], [0.863, 9.491, 24.202], [6.114, 6.826, 23.099], [6.112, 2.942, 24.56], [5.852, 1.872, 17.324], [7.422, 0.523, 17.359], [4.973, 9.993, 20.452], [4.365, 5.709, 22.802], [2.614, 8.196, 24.573], [5.849, 8.772, 13.558], [3.276, 6.892, 16.384], [0.327, 1.679, 16.172], [2.988, 1.357, 15.146], [7.173, 3.424, 17.084], [8.608, 4.371, 12.431], [5.1, 4.354, 20.199], [7.862, 7.498, 20.141], [9.857, 4.224, 20.185], [8.738, 6.854, 11.135], [6.211, 4.71, 14.032], [2.011, 4.658, 13.822], [0.218, 2.872, 13.285], [4.929, 7.836, 18.426], [10.244, 9.544, 17.285], [0.882, 0.359, 13.453], [4.796, 0.502, 13.213]]}, "notes_on_the_results": {"known_limit": "Where our DFT code holds a lanthanide's 4f shell in the core, it uses pslibrary's PAW files with an added f projector. That projector was set by agreement with VASP, so a repeat in VASP isn't wholly independent. "}, "run_times": ["melt and quench of 2 cells with the learned potential PET-MAD, 64 runs (161 atoms): 2,037 to 5,938 s each on 4 vCPUs (AMD EPYC, Intel Xeon).", "r²SCAN relaxation in our DFT code, 127 runs (161 atoms): 320 to 2,757 s each on 16 vCPUs (AMD EPYC, Intel Xeon).", "HSE06 single point in our DFT code, 4 runs (161 atoms): 553 to 1,303 s each on 16 vCPUs (AMD EPYC, Intel Xeon)."]}